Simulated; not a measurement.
{"formula": "LaGe5", "space_group": "Immm", "property": "relaxed structure and formation energy", "method": {"name": "r²SCAN", "program": "dft", "known_error": "On alloys and other crystals with few anions or none in our tests, it missed measured formation enthalpies by 0.05 eV per atom and volumes by 1.5% on average. Its competing phases and elements may have used one too. Put on one zero, their energies agreed within 0.13 meV per atom in nine of ten, but about one magnetic run in fifty ended in another state."}, "notes": ["A learned potential took the relaxation's first steps, and DFT finished it. No distortion of lower symmetry was looked for, except any that an order of spins or orbitals brings, so the crystal may be unstable against one.", "The hull is built from a list of measured and predicted phases of these elements, in the same method. Most of those were relaxed by a learned potential and then loosely by DFT, which in a few left the potential's cell as it was.", "The states at the Fermi level are averaged over about 0.1 eV.", "A label such as Ge1 counts that element's sites, in the structure's order.", "The formation energy is relative to double hcp La and diamond Ge.", "Our list of phases has no other structure of this formula, so none was compared."], "structure": {"cell": {"a": 3.981, "b": 6.33, "c": 10.085}, "sites": [["La", "2a", 0, 0, 0], ["Ge", "2d", 0.5, 0, 0.5], ["Ge", "8l", 0, 0.1979, 0.3268]], "relaxed_in": "r²SCAN", "before_relaxation": {"source": "a calculated one from the Materials Project", "space_group": "Immm", "cell": {"a": 3.99, "b": 6.335, "c": 10.036}, "sites": [["La", "2a", 0, 0, 0], ["Ge", "2d", 0.5, 0, 0.5], ["Ge", "8l", 0, 0.1973, 0.3267]]}}, "values": {"formation_energy_eV_per_atom": -0.265, "energy_above_hull_meV_per_atom": 117, "cohesive_energy_eV_per_atom": 4.15, "band_gap_eV": 0.0, "states_at_fermi_level_per_eV_per_atom": 0.43, "unenhanced_sommerfeld_coefficient_mJ_per_K2_per_mol_of_atoms": 1.01, "density_g_per_cm3": 6.56, "volume_Å3_per_atom": 21.18, "magnetic_order": "none", "dimensions_of_bonding": 3, "is_polar": false, "nearest_neighbours_Å": {"Ge–Ge": 2.5, "La–Ge": 3.17}, "neighbours": {"La": "14 Ge (2 at 3.17, 8 at 3.27 and 4 at 3.53 Å) and 2 La at 3.98 Å", "Ge1": "8 Ge at 2.93 Å and 2 La at 3.17 Å", "Ge2": "5 Ge (1 at 2.50, 2 at 2.61 and 2 at 2.93 Å) and 3 La (2 at 3.27 and 1 at 3.53 Å) [1 more Ge at 3.49 Å]"}, "lowest_mixture_of_other_formulas": [{"formula": "Ge", "share_of_atoms": 0.528}, {"formula": "La6Ge11", "space_group": "P2_1/c", "share_of_atoms": 0.472, "formation_energy_eV_per_atom": -0.808, "structure_is_from": "the Materials Project"}], "energy_above_that_mixture_meV_per_atom": 117}, "measured": ["The measured superconducting critical temperature is 7 K, by magnetic susceptibility and resistivity, on a powder (Fukuoka and Yamanaka, Physical Review B, 2003)."], "notes_on_the_results": {"notes": ["The relaxed crystal is itself among the listed phases, one from the Materials Project, and the Materials Project or the COD lists a sample in its space group.", "No lower state came from starting with parallel or opposed spins."]}, "run_times": {"relaxation_and_ground_state": ["r²SCAN single point, 8 runs: from 7 s (6 atoms, 288 k-points, light settings) to 19 s (12 atoms, 144 k-points, spin-polarised, light settings) on 4 vCPUs (AMD EPYC), summing to 90 s.", "r²SCAN single point, 3 runs (12 atoms, spin-polarised, light settings): from 6 s (144 k-points) to 9 s (162 k-points) on 16 vCPUs (AMD EPYC), summing to 21 s.", "r²SCAN relaxation (6 atoms, 300 k-points, 6 steps): 16 s on 4 vCPUs (AMD EPYC).", "r²SCAN relaxation (6 atoms, 675 k-points, 5 steps): 11 s on 16 vCPUs (AMD EPYC).", "r²SCAN single point with band energies (6 atoms, 320 k-points, bands at 268 k-points): 7 s on 16 vCPUs (AMD EPYC).", "Together these used 17 vCPU-minutes."]}}